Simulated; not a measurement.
{"formula": "Ni5Al3Ge2", "space_group": "Cmcm", "property": "electric field gradients and quadrupole couplings", "method": {"name": "r²SCAN", "program": "our DFT code", "known_error": "In our tests on 74 crystals, 83 quadrupole couplings of various elements lay typically 10% from the measured ones, and within 25% four times in five, though small ones can be far off."}, "notes": ["The gradients are for atoms at rest. Vzz is the tensor's principal value of largest size. A coupling is the size of eQVzz/h, for the isotope's tabulated quadrupole moment Q (Stone, IAEA, INDC(NDS)-0833, 2021). A site's number counts its element's sites in the structure's order."], "caution": "Some of these results are doubtful; see the notes after them.", "values": {"sites": {"Ni1": {"Vzz_1e21_V_per_m2": 3.39, "asymmetry": 0.46, "isotope": "61Ni", "quadrupole_coupling_size_MHz": 13.3, "highest_NQR_line_MHz": 6.87}, "Ni2": {"Vzz_1e21_V_per_m2": -1.67, "asymmetry": 0.8, "isotope": "61Ni", "quadrupole_coupling_size_MHz": 6.54, "highest_NQR_line_MHz": 3.61}, "Ni3": {"Vzz_1e21_V_per_m2": -1.16, "asymmetry": 0.3, "isotope": "61Ni", "quadrupole_coupling_size_MHz": 4.55, "highest_NQR_line_MHz": 2.31}, "Al1": {"Vzz_1e21_V_per_m2": 4.31, "asymmetry": 0.18, "Vzz_axis": "at 80° to its shortest bond (to Ni)", "isotope": "27Al", "quadrupole_coupling_size_MHz": 15.3, "highest_NQR_line_MHz": 4.55}, "Al2": {"Vzz_1e21_V_per_m2": -2.33, "asymmetry": 0.28, "Vzz_axis": "towards a neighbouring Ni", "isotope": "27Al", "quadrupole_coupling_size_MHz": 8.25, "highest_NQR_line_MHz": 2.44}, "Ge1": {"Vzz_1e21_V_per_m2": -12.5, "asymmetry": 0.13, "isotope": "73Ge", "quadrupole_coupling_size_MHz": 59.3, "highest_NQR_line_MHz": 9.87}, "Ge2": {"Vzz_1e21_V_per_m2": -10.9, "asymmetry": 0.12, "isotope": "73Ge", "quadrupole_coupling_size_MHz": 51.5, "highest_NQR_line_MHz": 8.57}}}, "structure": {"cell": {"a": 3.865, "b": 12.003, "c": 10.923}, "sites": [["Ni", "4c", 0, 0.3377, 0.25], ["Ni", "8f", 0, 0.1587, 0.1312], ["Ni", "8f", 0, 0.4826, 0.6311], ["Al", "4a", 0, 0, 0], ["Al", "8f", 0, 0.3315, 0.0191], ["Ge", "4c", 0, 0.7101, 0.25], ["Ge", "4c", 0, 0.9607, 0.25]], "relaxed_in": "r²SCAN", "starting_structure": "a guess, made by putting other elements into another crystal's structure, and relaxing or resizing it with learned potentials"}, "ground_state": {"method": "r²SCAN", "program": "our DFT code", "energy_above_hull_meV_per_atom": 39, "magnetic_order": "none"}, "notes_on_the_results": {"notes": ["By Löwdin's projections, Al1's p orbital along the axis of Vzz holds 0.62 electrons, and the two across it 0.87 each on average; Al2's p orbital along the axis of Vzz holds 0.87 electrons, and the two across it 0.73 each on average. These counts move charge from anions to cations, so they compare only between sites with like neighbours, and to about 0.03 electron. In our tests such counts followed large changes of a gradient, but not always those of about 10%.", "The gradient at Ni1, Ni2 and Ni3 is less sure than the known error says. In our repeats of gradients over 0.3 × 10²¹ V/m² that passed our other checks, our DFT code's and VASP's sizes differed by over a quarter at 17 of 48 sites of Ni and 12 of 44 of Ir, against 4% of all others.", "At Ni1, Ni2, Ni3, Ge1 and Ge2, a coarser mesh of k-points may change the gradient by up to a quarter, or by 0.04 × 10²¹ V/m² where it is small.", "Where the asymmetry is near 1, Vzz's sign and axis say little."]}, "run_times": {"this_property": ["Our DFT code, r²SCAN single point with electric field gradients, 2 runs (20 atoms): 32 s (432 k-points) and 63 s (768 k-points) on 16 vCPUs (Intel Xeon).", "Our DFT code, r²SCAN single point (20 atoms, 432 k-points): 30 s on 16 vCPUs (Intel Xeon).", "Together these used 33 vCPU-minutes."]}}